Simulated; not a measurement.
{"formula": "La4CoPd3", "space_group": "Pmm2", "property": "relaxed structure and formation energy", "method": {"name": "r²SCAN", "program": "dft", "known_error": "On magnetic metals in our tests, it missed measured formation enthalpies by 0.08 eV per atom and volumes by 2% on average. Its competing phases and elements may have used any of our builds. Put on one zero, their energies agreed within 0.13 meV per atom in nine of ten, but about one magnetic run in fifty ended in another state."}, "notes": ["A learned potential took the relaxation's first steps, and DFT finished it. No distortion of lower symmetry was looked for, except any that an order of spins or orbitals brings, so the crystal may be unstable against one.", "The hull is built from a list of measured and predicted phases of these elements, in the same method. Most of those were relaxed by a learned potential and then loosely by DFT, which in a few left the potential's cell as it was.", "In our tests the cohesive energies of 22 transition metals missed by 0.4 eV per atom on average, and a compound carries its elements' errors in proportion.", "The states at the Fermi level are averaged over about 0.1 eV.", "A label such as La1 counts that element's sites, in the structure's order.", "Our list of phases has no other structure of this formula, so none was compared.", "r²SCAN puts the magnetic metals Cr, Fe and Co too low in energy beside many of their compounds, so one that has been made can seem unstable, most of all where that element is among its competing phases. In our tests, the formation energies of CoSb, Co₂P, Zr₂Co, HfCo₂, FeGe, FeSi and Cr₃Si lay about 0.1 to 0.2 eV per atom above measured ones, but those of Pt's alloys with Cr or Fe (CrPt₃, FePt, FePt₃ and Fe₃Pt) lay about as far below.", "r²SCAN can give a metal moments that are too large, or that the real one lacks, and can choose the wrong order."], "structure": {"cell": {"a": 3.911, "b": 4.659, "c": 10.94}, "sites": [["La", "1a", 0, 0, 0], ["La", "1b", 0, 0.5, 0.2822], ["La", "1c", 0.5, 0, 0.523], ["La", "1d", 0.5, 0.5, 0.7873], ["Co", "1a", 0, 0, 0.7415], ["Pd", "1b", 0, 0.5, 0.5665], ["Pd", "1c", 0.5, 0, 0.2356], ["Pd", "1d", 0.5, 0.5, 0.0673]], "relaxed_in": "r²SCAN", "before_relaxation": {"source": "a calculated one from the Alexandria database", "space_group": "Pmm2", "cell": {"a": 3.953, "b": 4.614, "c": 10.867}, "sites": [["La", "1a", 0, 0, 0], ["La", "1b", 0, 0.5, 0.2877], ["La", "1c", 0.5, 0, 0.5336], ["La", "1d", 0.5, 0.5, 0.7923], ["Co", "1a", 0, 0, 0.7514], ["Pd", "1b", 0, 0.5, 0.5736], ["Pd", "1c", 0.5, 0, 0.2421], ["Pd", "1d", 0.5, 0.5, 0.0699]]}}, "values": {"formation_energy_eV_per_atom": -0.597, "energy_above_hull_meV_per_atom": 54, "cohesive_energy_eV_per_atom": 4.69, "band_gap_eV": 0.0, "states_at_fermi_level_per_eV_per_atom": 0.68, "unenhanced_sommerfeld_coefficient_mJ_per_K2_per_mol_of_atoms": 1.61, "density_g_per_cm3": 7.78, "volume_Å3_per_atom": 24.92, "magnetic_order": "antiferromagnetic", "kind_of_order_is_decided_in_this_method": true, "net_moment_μB_per_formula_unit": 0.0, "dimensions_of_bonding": 3, "is_polar": true, "nearest_neighbours_Å": {"La–Co": 2.83, "Pd–Pd": 2.97, "Co–Pd": 3.02, "La–Pd": 3.06}, "neighbours": {"La1": "1 Co at 2.83 Å, 6 Pd (4 at 3.13 and 2 at 3.24 Å) and 8 La (4 at 3.83, 2 at 3.87 and 2 at 3.91 Å)", "La2": "7 Pd (2 at 3.06, 4 at 3.08 and 1 at 3.11 Å) and 8 La (2 at 3.87, 2 at 3.91 and 4 at 4.02 Å)", "La3": "5 Pd (4 at 3.08 and 1 at 3.14 Å), 2 Co at 3.09 Å and 8 La (2 at 3.71, 2 at 3.91 and 4 at 4.02 Å)", "La4": "3 Pd (1 at 3.06 and 2 at 3.11 Å), 4 Co at 3.08 Å and 8 La (2 at 3.71, 4 at 3.83 and 2 at 3.91 Å)", "Co": "7 La (1 at 2.83, 4 at 3.08 and 2 at 3.09 Å) and 2 Pd at 3.02 Å", "Pd1": "2 Co at 3.02 Å and 7 La (4 at 3.08 and 3 at 3.11 Å)", "Pd2 and Pd3": "2 Pd at 2.97 Å and 7 La at 3.06 to 3.24 Å"}, "shortest_distances_of_other_pairs_Å": {"Co–Co": 3.91}, "lowest_mixture_of_other_formulas": [{"formula": "LaPd", "space_group": "Cmcm", "share_of_atoms": 0.75, "formation_energy_eV_per_atom": -0.844, "structure_is_from": "the Materials Project"}, {"formula": "LaCo", "space_group": "P6_3/mmc", "share_of_atoms": 0.25, "formation_energy_eV_per_atom": -0.07, "structure_is_from": "our own calculations"}], "energy_above_that_mixture_meV_per_atom": 54}, "notes_on_the_results": {"notes": ["The formation energy is relative to double hcp La, ferromagnetic fcc Co (lower in r²SCAN than its usual form) and fcc Pd (ferromagnetic in r²SCAN, unlike the real metal; the moments lower that metal by about 10 meV per Pd atom)."]}, "run_times": {"relaxation_and_ground_state": ["The learned potential PET-OMat, first guess at the structure, which DFT may not use (8 atoms): 11 s on 4 vCPUs (AMD EPYC).", "r²SCAN single point, 6 runs (8 atoms): from 17 s (180 k-points, light settings) to 38 s (192 k-points, spin-polarised, light settings) on 4 vCPUs (AMD EPYC), summing to 3.0 min.", "r²SCAN single point, 9 runs (spin-polarised): from 23 s (16 atoms, 96 k-points, light settings) to 78 s (16 atoms, 216 k-points) on 16 vCPUs (AMD EPYC), summing to 4.9 min.", "r²SCAN relaxation, 2 runs (spin-polarised): 35 s (8 atoms, 192 k-points, 7 steps) and 74 s (16 atoms, 96 k-points, 5 steps) on 16 vCPUs (AMD EPYC).", "r²SCAN single point with band energies (16 atoms, 216 k-points, bands at 135 k-points, spin-polarised): 2.2 min on 16 vCPUs (AMD EPYC).", "Together these used 2.6 vCPU-hours."]}}